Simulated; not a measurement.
{"formula": "ZnInCrS4", "space_group": "Imma", "property": "surface energy and band edges", "of": {"face": "(1 2 1)", "termination": "half a plane of S, with half a plane of Cr at 0.63 Å, half a plane of S at 1.26 Å and S at 1.35 Å beneath it as cut"}, "method": {"name": "r²SCAN on a slab, with HSE06 for the band edges that are marked so", "program": "dft", "known_error": "Magnets with a gap are untested, and on ten faces of other crystals ionisation energies were on average 0.8 eV too low in r²SCAN and 0.4 eV off in HSE06, and up to 1.7 and 1.1 too low."}, "notes": ["The slab was started in the crystal's magnetic order, and no other was tried at the face.", "The band edges are the crystal's own, and leave out the face's states in the gap.", "The moments are sizes, for each element's outermost atoms, however deep those lie. Each is within a sphere whose radius is about 0.4 of its atom's shortest bond, so a change in that bond at the face changes the value by that alone.", "The cut isn't flat, but goes round some atoms.", "The cut breaks 5.7 In–S (2.57 to 2.61 Å), 3.4 Cr–S (2.43 to 2.46 Å) and 3.4 Zn–S (2.39 Å) bonds per nm², for the two new faces together.", "The slab's atoms weren't shaken in DFT, so any distortion that orders the orbitals at the face may have been missed. In our tests with a U on six faces whose ions have a choice of orbitals, shaking lowered two surface energies, by 12 and 23%.", "The slab is bare and stoichiometric. A learned potential (PET-OMat) chose its cut and starting positions, from which r²SCAN relaxed it, with its middle held. A reconstruction may have been missed.", "The remaining notes are on the crystal's structure and ground state.", "r²SCAN can choose the wrong magnetic order, or give one to a crystal that really has none."], "caution": "The crystal's structure or ground state is in some doubt; see the notes after the results.", "structure": {"cell": {"a": 7.253, "b": 7.317, "c": 10.391}, "sites": [["Zn", "4e", 0, 0.25, 0.6232], ["In", "4a", 0, 0, 0], ["Cr", "4c", 0.25, 0.25, 0.25], ["S", "8h", 0, 0.0231, 0.2511], ["S", "8i", 0.2478, 0.25, 0.0164]], "relaxed_in": "r²SCAN", "starting_structure": "a calculated one from the Alexandria database", "slab": {"atoms": 168, "thickness_A": 18.7, "surface_cell": {"a": 12.67, "b": 14.63, "gamma": 72.6}}}, "values": {"surface_energy_J_per_m2": 0.62, "ionisation_energy_eV": 6.44, "electron_affinity_eV": 4.89, "ionisation_energy_hse06_eV": 6.91, "electron_affinity_hse06_eV": 4.55, "gap_at_face_eV": 0.91, "filled_surface_states_above_valence_top_eV": 0.64, "tensile_surface_stress_averaged_over_directions_N_per_m": 0.5, "outer_atoms_move_out_from_slab_middle_A": {"S": -0.15}, "moment_within_spheres_of_topmost_atoms_μB": {"Cr": 2.67}, "their_moment_within_spheres_in_the_crystal_μB": {"Cr": 2.78}}, "ground_state": {"method": "r²SCAN", "program": "dft", "energy_above_hull_meV_per_atom": 28, "magnetic_order": "antiferromagnetic"}, "notes_on_the_results": {"notes": ["The remaining notes are on the crystal's structure and ground state.", "Without a U, the gap in r²SCAN of a compound with moments on an open d shell can be several times too narrow."]}, "run_times": {"this_property": ["The learned potential PET-OMat, first guess at the structure, which DFT may not use (28 atoms): 6 s on 4 vCPUs (AMD EPYC).", "The learned potential PET-OMat, screening and relaxations of candidate slabs, 4 runs: from 56 s (at most 96 atoms, 1 face) to 3.2 min (at most 200 atoms, 5 faces) on 16 vCPUs, summing to 7.8 min.", "r²SCAN relaxation in a fixed cell, 7 runs (spin-polarised, cell with vacuum): from 83 s (56 atoms, 6 k-points, 7 steps) to 11 min (168 atoms, 4 k-points, 5 steps) on 16 vCPUs (Intel Xeon), summing to 30 min.", "r²SCAN single point, 14 runs (spin-polarised): from 12 s (28 atoms, 30 k-points) to 7.7 min (84 atoms, 40 k-points, cell with vacuum) on 16 vCPUs (Intel Xeon), summing to 44 min.", "r²SCAN single point (28 atoms, 20 k-points, spin-polarised): 34 s on 4 vCPUs (Intel Xeon).", "r²SCAN single point with band energies, 2 runs (bands at 14 k-points, spin-polarised, cell with vacuum): 6.5 min (84 atoms, 4 k-points) and 25 min (168 atoms, 6 k-points) on 16 vCPUs (Intel Xeon).", "r²SCAN single point with band energies (28 atoms, 18 k-points, bands at 1 k-point, spin-polarised): 28 s on 4 vCPUs (Intel Xeon).", "HSE06 single point with band energies (28 atoms, 18 k-points, bands at 2 k-points, spin-polarised): 72 s on 16 vCPUs (Intel Xeon).", "HSE06 single point with band energies (28 atoms, 18 k-points, bands at 1 k-point, spin-polarised): 66 s on 16 vCPUs (AMD EPYC).", "HSE06 single point (112 atoms, 4 k-points, spin-polarised, cell with vacuum): 23 min on 32 vCPUs (Intel Xeon).", "HSE06 single point, 2 runs (56 atoms, spin-polarised, cell with vacuum): 7.2 min (4 k-points) and 17 min (6 k-points) on 16 vCPUs (Intel Xeon).", "Together these used 49 vCPU-hours.", "These runs were for 4 cuts of its faces together."]}}